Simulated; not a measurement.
{"formula": "Ti3Ni2Pd2P4", "space_group": "Pm", "property": "relaxed structure and formation energy", "method": {"name": "r²SCAN", "program": "dft", "known_error": "On compounds other than oxides and halides in our tests, it missed measured formation enthalpies by 0.06 eV per atom and volumes by 1.6% on average. Its competing phases and elements may have used any of our builds. Put on one zero, their energies agreed within 0.13 meV per atom in nine of ten, but about one magnetic run in fifty ended in another state."}, "notes": ["A learned potential took the relaxation's first steps, and DFT finished it. No distortion of lower symmetry was looked for, except any that an order of spins or orbitals brings, so the crystal may be unstable against one.", "The hull is built from a list of measured and predicted phases of these elements, in the same method. Most of those were relaxed by a learned potential and then loosely by DFT, which in a few left the potential's cell as it was.", "In our tests the cohesive energies of 22 transition metals missed by 0.4 eV per atom on average, and a compound carries its elements' errors in proportion.", "The states at the Fermi level are averaged over about 0.1 eV.", "A label such as Ti1 counts that element's sites, in the structure's order.", "Our list of phases has no other structure of this formula, so none was compared."], "structure": {"cell": {"a": 6.185, "b": 3.621, "c": 6.987, "beta": 90.23}, "sites": [["Ti", "1a", 0, 0, 0], ["Ti", "1a", 0.5001, 0, 0.1471], ["Ti", "1b", 0.0606, 0.5, 0.6273], ["Ni", "1a", 0.8974, 0, 0.3712], ["Ni", "1b", 0.156, 0.5, 0.2565], ["Pd", "1a", 0.3874, 0, 0.7401], ["Pd", "1b", 0.6852, 0.5, 0.8777], ["P", "1a", 0.2696, 0, 0.4215], ["P", "1a", 0.7893, 0, 0.6749], ["P", "1b", 0.2793, 0.5, 0.9545], ["P", "1b", 0.7844, 0.5, 0.2131]], "relaxed_in": "r²SCAN", "before_relaxation": {"source": "a calculated one from the Open Quantum Materials Database", "space_group": "Pm", "cell": {"a": 6.183, "b": 3.641, "c": 7.05, "beta": 90.11}, "sites": [["Ti", "1a", 0, 0, 0], ["Ti", "1a", 0.5001, 0, 0.1432], ["Ti", "1b", 0.063, 0.5, 0.6274], ["Ni", "1a", 0.8975, 0, 0.3714], ["Ni", "1b", 0.1594, 0.5, 0.2561], ["Pd", "1a", 0.3881, 0, 0.7392], ["Pd", "1b", 0.6865, 0.5, 0.8769], ["P", "1a", 0.2737, 0, 0.4214], ["P", "1a", 0.791, 0, 0.6757], ["P", "1b", 0.2795, 0.5, 0.9529], ["P", "1b", 0.7838, 0.5, 0.2122]]}}, "values": {"formation_energy_eV_per_atom": -0.968, "energy_above_hull_meV_per_atom": 26, "cohesive_energy_eV_per_atom": 5.07, "band_gap_eV": 0.0, "states_at_fermi_level_per_eV_per_atom": 0.24, "unenhanced_sommerfeld_coefficient_mJ_per_K2_per_mol_of_atoms": 0.56, "density_g_per_cm3": 6.34, "volume_Å3_per_atom": 14.23, "magnetic_order": "none", "dimensions_of_bonding": 3, "is_polar": true, "nearest_neighbours_Å": {"Ni–P": 2.23, "Pd–P": 2.34, "Ti–P": 2.39}, "neighbours": {"Ti1": "5 P (2 at 2.52, 1 at 2.61 and 2 at 2.70 Å), 3 Ni (1 at 2.67 and 2 at 2.72 Å), 3 Pd (2 at 2.79 and 1 at 3.01 Å) and 4 Ti (2 at 3.19 and 2 at 3.26 Å) [1 more P at 3.38 Å]", "Ti2": "5 P (1 at 2.39, 2 at 2.56 and 2 at 2.63 Å), 3 Pd (2 at 2.85 and 1 at 2.93 Å), 3 Ni (2 at 2.90 and 1 at 2.91 Å) and 2 Ti at 3.26 Å", "Ti3": "5 P (2 at 2.49 and 3 at 2.65 Å), 3 Ni (1 at 2.66 and 2 at 2.74 Å), 3 Pd (2 at 2.82 and 1 at 2.91 Å) and 2 Ti at 3.19 Å [1 more P at 3.36 Å]", "Ni1": "4 P (3 at 2.23 and 1 at 2.33 Å), 2 Ni at 2.55 Å and 4 Ti (1 at 2.67, 2 at 2.74 and 1 at 2.91 Å) [NiP₄ tetrahedron, angles 99 to 112°]", "Ni2": "4 P (1 at 2.25, 2 at 2.26 and 1 at 2.32 Å), 2 Ni at 2.55 Å and 5 Ti (1 at 2.66, 2 at 2.72 and 2 at 2.90 Å) [NiP₄ tetrahedron, angles 103 to 112°]", "Pd1": "4 P (1 at 2.34, 2 at 2.44 and 1 at 2.53 Å), 2 Pd at 2.75 Å and 4 Ti (2 at 2.82, 1 at 2.93 and 1 at 3.01 Å) [PdP₄ tetrahedron, angles 96 to 120°]", "Pd2": "4 P (2 at 2.39, 1 at 2.42 and 1 at 2.57 Å), 2 Pd at 2.75 Å and 5 Ti (2 at 2.79, 2 at 2.85 and 1 at 2.91 Å) [PdP₄ tetrahedron, angles 92 to 120°]", "P1": "3 Ni (2 at 2.26 and 1 at 2.33 Å), 1 Pd at 2.34 Å and 3 Ti (1 at 2.39 and 2 at 2.65 Å)", "P2": "1 Ni at 2.23 Å, 3 Pd (2 at 2.39 and 1 at 2.53 Å) and 3 Ti (2 at 2.49 and 1 at 2.61 Å)", "P3": "1 Ni at 2.25 Å, 3 Pd (2 at 2.44 and 1 at 2.57 Å) and 5 Ti (2 at 2.52, 2 at 2.63 and 1 at 2.65 Å)", "P4": "3 Ni (2 at 2.23 and 1 at 2.32 Å), 1 Pd at 2.42 Å and 4 Ti (2 at 2.56 and 2 at 2.70 Å)"}, "shortest_distances_of_other_pairs_Å": {"Ni–Pd": 3.93}, "lowest_mixture_of_other_formulas": [{"formula": "TiNiP", "space_group": "Pnma", "share_of_atoms": 0.545, "formation_energy_eV_per_atom": -1.131, "structure_is_from": "the Materials Project"}, {"formula": "Pd3P", "space_group": "Pnma", "share_of_atoms": 0.218, "formation_energy_eV_per_atom": -0.509, "structure_is_from": "the Materials Project"}, {"formula": "TiP", "space_group": "P6_3/mmc", "share_of_atoms": 0.182, "formation_energy_eV_per_atom": -1.314, "structure_is_from": "the Materials Project"}, {"formula": "PdP2", "space_group": "C2/c", "share_of_atoms": 0.054, "formation_energy_eV_per_atom": -0.497, "structure_is_from": "the Materials Project"}], "energy_above_that_mixture_meV_per_atom": 26}, "notes_on_the_results": {"notes": ["Through its 5 P, Ti1 shares edges with 6 Ti, 3 Ni and 3 Pd, and corners with 4 Ti (Ti–P–Ti 136 to 142°), 3 Ni and 5 Pd. Through its 5 P, Ti2 shares edges with 4 Ti, 3 Ni and 3 Pd, and corners with 8 Ti (Ti–P–Ti 135 to 142°), 5 Ni and 3 Pd. Through its 5 P, Ti3 shares edges with 4 Ti, 3 Ni and 3 Pd, and corners with 4 Ti (Ti–P–Ti 135 to 137°), 3 Ni and 5 Pd. Through its 4 P, Ni1 shares edges with 4 Ti and 2 Ni, and corners with 6 Ti, 2 Ni (Ni–P–Ni 108°) and 6 Pd. Through its 4 P, Ni2 shares edges with 5 Ti and 2 Ni, and corners with 5 Ti, 2 Ni (Ni–P–Ni 107°) and 6 Pd. Through its 4 P, Pd1 shares edges with 4 Ti and 2 Pd, and corners with 8 Ti, 6 Ni and 2 Pd (Pd–P–Pd 96°). Through its 4 P, Pd2 shares edges with 5 Ti and 2 Pd, and corners with 5 Ti, 6 Ni and 2 Pd (Pd–P–Pd 99°).", "The formation energy is relative to ω-Ti (lower in r²SCAN than its usual form), ferromagnetic fcc Ni, fcc Pd (ferromagnetic in r²SCAN, unlike the real metal; the moments lower that metal by about 10 meV per Pd atom) and black P (measured enthalpies usually start from red P or else from white P, which lies higher).", "No lower state came from starting with parallel spins.", "It has no gap, as the valence and conduction bands overlap, by at least 0.26 eV."]}, "run_times": {"relaxation_and_ground_state": ["The learned potential PET-OMat, first guess at the structure, which DFT may not use (11 atoms): 7 s on 4 vCPUs (AMD EPYC).", "r²SCAN single point, 2 runs (11 atoms): 21 s (60 k-points, spin-polarised) and 21 s (210 k-points, light settings) on 4 vCPUs (AMD EPYC).", "r²SCAN single point, 3 runs (11 atoms): from 10 s (210 k-points, spin-polarised, light settings) to 21 s (560 k-points) on 16 vCPUs (AMD EPYC), summing to 43 s.", "r²SCAN relaxation (11 atoms, 240 k-points, 5 steps): 19 s on 16 vCPUs (AMD EPYC).", "r²SCAN single point with band energies, 3 runs (11 atoms, 288 k-points): from 13 s (bands at 35 k-points) to 47 s (bands at 1,284 k-points) on 16 vCPUs (AMD EPYC), summing to 81 s.", "r²SCAN single point with band energies (11 atoms, 288 k-points, bands at 20 k-points): 39 s on 4 vCPUs (AMD EPYC).", "Together these used 44 vCPU-minutes."]}}